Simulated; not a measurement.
{"material": "amorphous HfTiO₄ on GaN", "family": "amorphous insulators on GaN and silicon carbide", "design": {"channel": "GaN", "host": "Ti", "guest": "Hf", "share": 0.5, "nitrogen": 0}, "what": "one periodic stack of amorphous HfTiO₄ and GaN(0001), with two interfaces", "formula": "Ga120Hf18Ti18H18N120O81", "method": "Quenched from the melt with the learned potential PET-MAD, and partly relaxed in r²SCAN with the channel's inner planes held. The barriers use this stack's line-up, HSE06 edges for the channel, and dielectric-dependent PBE0 edges for the vibrating glass. The channel is two mirrored halves, whose backs are capped with hydrogen and face each other across a gap.", "check_against_measurements": {"summary": "Barriers for holes were compared with 18 photoemission values from three groups, mostly of simple oxides on GaN. A change of insulator within one group's values was 0.63 eV off, against 1.03 eV for predicting no change, but among the metal oxides alone it was hardly better than predicting no change. Barriers for electrons failed the same check (1.6 eV off, no better than no change), and oxynitrides, the interface's own dipole and the other properties are unchecked.", "properties": {"barrier for holes": {"bar": "missed, with an error in a change of 0.63 eV, where 0.5 was allowed and predicting no change gives 1.03", "least_change_taken_as_resolved": "0.65 eV"}}, "failed": {"barrier for electrons": "an error in a change of 1.63 eV, against a bar of 0.50 and 1.60 for predicting no change"}}, "known_limit": "Against 12 measured cases on GaN and SiC, ten of this method's conduction edges were within about 0.8 eV, as often high as low. MgO's was about 3 eV too low, and that of an oxide of Al and Ti 1.5 eV too high. So a change in the barrier for electrons between insulators was no better than predicting none.", "caveats": ["By our own rule, a cell is partly crystallised if its cations' strongest Bragg peak is over half a perfect crystal's. Glassy ones have 0.15 to 0.4 of it, and some lie between.", "The hybrid's gaps of these glasses can miss those of real films by about 2 eV either way. Silica's is 9.9 eV against a measured 8.9 (Afanas'ev and Stesmans, 2000), and MgO's barriers on GaN are 2.3 eV for holes and 0.1 for electrons, against a measured 1.2 and 2.8 (Supardan and colleagues, 2019)."], "against_photoemission": "This very pair wasn't compared. In the check's HfO₂ on GaN, the barrier for holes is 0.31 eV above the median of 2 series of measurements (whose values span 1.3 eV). In the check's TiO₂ on GaN, the insulator's conduction edge over the channel's valence edge is 0.53 eV above one group's measured value, and the barrier for holes is 0.34 eV above one group's measured value. This design may miss by another amount.", "quench_ps": 13.8, "partly_crystallised": false, "strongest_bragg_peak_of_the_cations": 0.299, "barriers_ev": {"electrons": 0.827, "holes": 1.149}, "r2scan_gap_at_one_k_point_ev": 2.28, "largest_force_left_ev_angstrom": 0.103, "structure_from_learned_potential": {"lattice_angstrom": [[9.567, 5.524, 0.0], [-9.567, 5.524, 0.0], [0.0, 0.0, 44.767]], "sites_fractional": [["Ga", 0.9936, 0.4962, 0.6242], ["Ga", 0.1571, 0.8283, 0.6251], ["Ga", 0.0002, 0.0051, 0.627], ["Ga", 0.168, 0.3326, 0.6268], ["Ga", 0.3328, 0.6644, 0.6273], ["Ga", 0.3305, 0.1599, 0.6276], ["Ga", 0.4947, 0.4957, 0.6254], ["Ga", 0.6689, 0.8355, 0.6276], ["Ga", 0.499, 0.9935, 0.6288], ["Ga", 0.6619, 0.3313, 0.625], ["Ga", 0.8236, 0.6609, 0.6265], ["Ga", 0.8348, 0.1681, 0.6275], ["N", 0.1646, 0.6645, 0.6129], ["N", 0.3315, 0.9924, 0.6132], ["N", 0.1694, 0.1671, 0.6121], ["N", 0.3305, 0.4997, 0.6119], ["N", 0.4994, 0.8302, 0.6128], ["N", 0.4926, 0.3273, 0.6117], ["N", 0.6615, 0.6656, 0.6126], ["N", 0.8348, 0.0033, 0.6122], ["N", 0.6636, 0.1626, 0.6137], ["N", 0.8275, 0.498, 0.6107], ["N", 0.9914, 0.8323, 0.6127], ["N", 0.0005, 0.3321, 0.6124], ["Ga", 0.1672, 0.6665, 0.5688], ["Ga", 0.334, 0.9994, 0.5692], ["Ga", 0.1675, 0.1669, 0.5688], ["Ga", 0.3328, 0.5001, 0.5686], ["Ga", 0.5002, 0.833, 0.5692], ["Ga", 0.4984, 0.3322, 0.5685], ["Ga", 0.6661, 0.667, 0.5689], ["Ga", 0.8337, 0.0005, 0.5689], ["Ga", 0.6662, 0.1655, 0.5693], ["Ga", 0.8323, 0.5, 0.5679], ["Ga", 0.9983, 0.8335, 0.5688], ["Ga", 0.0001, 0.3325, 0.5688], ["N", 0.0, 0.5, 0.5544], ["N", 0.1667, 0.8333, 0.5544], ["N", 0.0, 0.0, 0.5544], ["N", 0.1667, 0.3333, 0.5544], ["N", 0.3333, 0.6667, 0.5544], ["N", 0.3333, 0.1667, 0.5544], ["N", 0.5, 0.5, 0.5544], ["N", 0.6667, 0.8333, 0.5544], ["N", 0.5, 0.0, 0.5544], ["N", 0.6667, 0.3333, 0.5544], ["N", 0.8333, 0.6667, 0.5544], ["N", 0.8333, 0.1667, 0.5544], ["Ga", 0.0, 0.5, 0.5107], ["Ga", 0.1667, 0.8333, 0.5107], ["Ga", 0.0, 0.0, 0.5107], ["Ga", 0.1667, 0.3333, 0.5107], ["Ga", 0.3333, 0.6667, 0.5107], ["Ga", 0.3333, 0.1667, 0.5107], ["Ga", 0.5, 0.5, 0.5107], ["Ga", 0.6667, 0.8333, 0.5107], ["Ga", 0.5, 0.0, 0.5107], ["Ga", 0.6667, 0.3333, 0.5107], ["Ga", 0.8333, 0.6667, 0.5107], ["Ga", 0.8333, 0.1667, 0.5107], ["N", 0.1667, 0.6667, 0.4964], ["N", 0.3333, 1.0, 0.4964], ["N", 0.1667, 0.1667, 0.4964], ["N", 0.3333, 0.5, 0.4964], ["N", 0.5, 0.8333, 0.4964], ["N", 0.5, 0.3333, 0.4964], ["N", 0.6667, 0.6667, 0.4964], ["N", 0.8333, 1.0, 0.4964], ["N", 0.6667, 0.1667, 0.4964], ["N", 0.8333, 0.5, 0.4964], ["N", 0.0, 0.8333, 0.4964], ["N", 1.0, 0.3333, 0.4964], ["Ga", 0.1667, 0.6667, 0.4527], ["Ga", 0.3333, 1.0, 0.4527], ["Ga", 0.1667, 0.1667, 0.4527], ["Ga", 0.3333, 0.5, 0.4527], ["Ga", 0.5, 0.8333, 0.4527], ["Ga", 0.5, 0.3333, 0.4527], ["Ga", 0.6667, 0.6667, 0.4527], ["Ga", 0.8333, 1.0, 0.4527], ["Ga", 0.6667, 0.1667, 0.4527], ["Ga", 0.8333, 0.5, 0.4527], ["Ga", 0.0, 0.8333, 0.4527], ["Ga", 1.0, 0.3333, 0.4527], ["N", 0.0, 0.5, 0.4384], ["N", 0.1667, 0.8333, 0.4384], ["N", 0.0, 0.0, 0.4384], ["N", 0.1667, 0.3333, 0.4384], ["N", 0.3333, 0.6667, 0.4384], ["N", 0.3333, 0.1667, 0.4384], ["N", 0.5, 0.5, 0.4384], ["N", 0.6667, 0.8333, 0.4384], ["N", 0.5, 0.0, 0.4384], ["N", 0.6667, 0.3333, 0.4384], ["N", 0.8333, 0.6667, 0.4384], ["N", 0.8333, 0.1667, 0.4384], ["Ga", 0.0, 0.5, 0.3947], ["Ga", 0.1667, 0.8333, 0.3947], ["Ga", 0.0, 0.0, 0.3947], ["Ga", 0.1667, 0.3333, 0.3947], ["Ga", 0.3333, 0.6667, 0.3947], ["Ga", 0.3333, 0.1667, 0.3947], ["Ga", 0.5, 0.5, 0.3947], ["Ga", 0.6667, 0.8333, 0.3947], ["Ga", 0.5, 0.0, 0.3947], ["Ga", 0.6667, 0.3333, 0.3947], ["Ga", 0.8333, 0.6667, 0.3947], ["Ga", 0.8333, 0.1667, 0.3947], ["N", 0.1667, 0.6667, 0.3804], ["N", 0.3333, 1.0, 0.3804], ["N", 0.1667, 0.1667, 0.3804], ["N", 0.3333, 0.5, 0.3804], ["N", 0.5, 0.8333, 0.3804], ["N", 0.5, 0.3333, 0.3804], ["N", 0.6667, 0.6667, 0.3804], ["N", 0.8333, 1.0, 0.3804], ["N", 0.6667, 0.1667, 0.3804], ["N", 0.8333, 0.5, 0.3804], ["N", 0.0, 0.8333, 0.3804], ["N", 1.0, 0.3333, 0.3804], ["H", 0.3333, 1.0, 0.3576], ["H", 0.1667, 0.1667, 0.3576], ["H", 0.3333, 0.5, 0.3576], ["H", 0.5, 0.8333, 0.3576], ["H", 0.6667, 0.6667, 0.3576], ["H", 0.6667, 0.1667, 0.3576], ["H", 0.8333, 0.5, 0.3576], ["H", 0.0, 0.8333, 0.3576], ["H", 1.0, 0.3333, 0.3576], ["Ga", 0.0026, 0.5029, 1.0], ["Ga", 0.169, 0.8342, 0.9987], ["Ga", 0.9969, 0.0013, 0.0001], ["Ga", 0.1705, 0.3369, 0.0013], ["Ga", 0.3338, 0.6679, 0.9996], ["Ga", 0.3301, 0.1651, 0.9998], ["Ga", 0.5039, 0.5044, 0.9997], ["Ga", 0.6692, 0.8341, 0.9993], ["Ga", 0.4991, 0.0043, 0.9996], ["Ga", 0.67, 0.3373, 0.0004], ["Ga", 0.8358, 0.6667, 0.0], ["Ga", 0.8313, 0.165, 0.0015], ["N", 0.1691, 0.6698, 0.0147], ["N", 0.3319, 0.0003, 0.0144], ["N", 0.1651, 0.1671, 0.0148], ["N", 0.337, 0.5038, 0.0148], ["N", 0.5019, 0.8366, 0.0125], ["N", 0.4986, 0.3338, 0.0131], ["N", 0.6691, 0.6688, 0.0148], ["N", 0.8317, 0.9992, 0.0153], ["N", 0.6658, 0.1679, 0.0151], ["N", 0.837, 0.502, 0.0149], ["N", 0.0034, 0.8366, 0.0131], ["N", 0.0002, 0.3337, 0.0135], ["Ga", 0.1673, 0.6675, 0.0578], ["Ga", 0.333, 0.9997, 0.0578], ["Ga", 0.1665, 0.1664, 0.058], ["Ga", 0.3343, 0.5009, 0.058], ["Ga", 0.5006, 0.834, 0.0571], ["Ga", 0.4997, 0.3334, 0.0574], ["Ga", 0.6671, 0.6671, 0.0579], ["Ga", 0.833, 0.9994, 0.0583], ["Ga", 0.6662, 0.1666, 0.0582], ["Ga", 0.8341, 0.5004, 0.0581], ["Ga", 0.0009, 0.8338, 0.0573], ["Ga", 0.0001, 0.3336, 0.0578], ["N", 0.0, 0.5, 0.0723], ["N", 0.1667, 0.8333, 0.0723], ["N", 0.0, 0.0, 0.0723], ["N", 0.1667, 0.3333, 0.0723], ["N", 0.3333, 0.6667, 0.0723], ["N", 0.3333, 0.1667, 0.0723], ["N", 0.5, 0.5, 0.0723], ["N", 0.6667, 0.8333, 0.0723], ["N", 0.5, 0.0, 0.0723], ["N", 0.6667, 0.3333, 0.0723], ["N", 0.8333, 0.6667, 0.0723], ["N", 0.8333, 0.1667, 0.0723], ["Ga", 0.0, 0.5, 0.116], ["Ga", 0.1667, 0.8333, 0.116], ["Ga", 0.0, 0.0, 0.116], ["Ga", 0.1667, 0.3333, 0.116], ["Ga", 0.3333, 0.6667, 0.116], ["Ga", 0.3333, 0.1667, 0.116], ["Ga", 0.5, 0.5, 0.116], ["Ga", 0.6667, 0.8333, 0.116], ["Ga", 0.5, 0.0, 0.116], ["Ga", 0.6667, 0.3333, 0.116], ["Ga", 0.8333, 0.6667, 0.116], ["Ga", 0.8333, 0.1667, 0.116], ["N", 0.1667, 0.6667, 0.1303], ["N", 0.3333, 1.0, 0.1303], ["N", 0.1667, 0.1667, 0.1303], ["N", 0.3333, 0.5, 0.1303], ["N", 0.5, 0.8333, 0.1303], ["N", 0.5, 0.3333, 0.1303], ["N", 0.6667, 0.6667, 0.1303], ["N", 0.8333, 1.0, 0.1303], ["N", 0.6667, 0.1667, 0.1303], ["N", 0.8333, 0.5, 0.1303], ["N", 0.0, 0.8333, 0.1303], ["N", 1.0, 0.3333, 0.1303], ["Ga", 0.1667, 0.6667, 0.174], ["Ga", 0.3333, 1.0, 0.174], ["Ga", 0.1667, 0.1667, 0.174], ["Ga", 0.3333, 0.5, 0.174], ["Ga", 0.5, 0.8333, 0.174], ["Ga", 0.5, 0.3333, 0.174], ["Ga", 0.6667, 0.6667, 0.174], ["Ga", 0.8333, 1.0, 0.174], ["Ga", 0.6667, 0.1667, 0.174], ["Ga", 0.8333, 0.5, 0.174], ["Ga", 0.0, 0.8333, 0.174], ["Ga", 1.0, 0.3333, 0.174], ["N", 0.0, 0.5, 0.1883], ["N", 0.1667, 0.8333, 0.1883], ["N", 0.0, 0.0, 0.1883], ["N", 0.1667, 0.3333, 0.1883], ["N", 0.3333, 0.6667, 0.1883], ["N", 0.3333, 0.1667, 0.1883], ["N", 0.5, 0.5, 0.1883], ["N", 0.6667, 0.8333, 0.1883], ["N", 0.5, 0.0, 0.1883], ["N", 0.6667, 0.3333, 0.1883], ["N", 0.8333, 0.6667, 0.1883], ["N", 0.8333, 0.1667, 0.1883], ["Ga", 0.0, 0.5, 0.2321], ["Ga", 0.1667, 0.8333, 0.2321], ["Ga", 0.0, 0.0, 0.2321], ["Ga", 0.1667, 0.3333, 0.2321], ["Ga", 0.3333, 0.6667, 0.2321], ["Ga", 0.3333, 0.1667, 0.2321], ["Ga", 0.5, 0.5, 0.2321], ["Ga", 0.6667, 0.8333, 0.2321], ["Ga", 0.5, 0.0, 0.2321], ["Ga", 0.6667, 0.3333, 0.2321], ["Ga", 0.8333, 0.6667, 0.2321], ["Ga", 0.8333, 0.1667, 0.2321], ["N", 0.1667, 0.6667, 0.2464], ["N", 0.3333, 1.0, 0.2464], ["N", 0.1667, 0.1667, 0.2464], ["N", 0.3333, 0.5, 0.2464], ["N", 0.5, 0.8333, 0.2464], ["N", 0.5, 0.3333, 0.2464], ["N", 0.6667, 0.6667, 0.2464], ["N", 0.8333, 1.0, 0.2464], ["N", 0.6667, 0.1667, 0.2464], ["N", 0.8333, 0.5, 0.2464], ["N", 0.0, 0.8333, 0.2464], ["N", 1.0, 0.3333, 0.2464], ["H", 0.3333, 1.0, 0.2691], ["H", 0.1667, 0.1667, 0.2691], ["H", 0.3333, 0.5, 0.2691], ["H", 0.5, 0.8333, 0.2691], ["H", 0.6667, 0.6667, 0.2691], ["H", 0.6667, 0.1667, 0.2691], ["H", 0.8333, 0.5, 0.2691], ["H", 0.0, 0.8333, 0.2691], ["H", 1.0, 0.3333, 0.2691], ["O", 0.9671, 0.1596, 0.9109], ["O", 0.5102, 0.1627, 0.9079], ["O", 0.8973, 0.0432, 0.718], ["Ti", 0.1412, 0.2035, 0.7907], ["Hf", 0.5153, 0.888, 0.8778], ["Ti", 0.367, 0.5059, 0.8085], ["O", 0.1403, 0.6375, 0.77], ["O", 0.4983, 0.2132, 0.8255], ["Ti", 0.3655, 0.1098, 0.7969], ["O", 0.9566, 0.49, 0.6643], ["O", 0.2053, 0.0471, 0.8216], ["O", 0.519, 0.6123, 0.9041], ["Hf", 0.5269, 0.6805, 0.7492], ["Hf", 0.2838, 0.7521, 0.8038], ["O", 0.8764, 0.4441, 0.8136], ["O", 0.1228, 0.337, 0.865], ["O", 0.5139, 0.5313, 0.7196], ["Ti", 0.5453, 0.2127, 0.8666], ["O", 0.8463, 0.2019, 0.8447], ["O", 0.2876, 0.1315, 0.9591], ["O", 0.3553, 0.8632, 0.9065], ["O", 0.4956, 0.5082, 0.7762], ["O", 0.0415, 0.0552, 0.667], ["O", 0.1948, 0.8311, 0.9565], ["Hf", 0.5575, 0.5072, 0.8698], ["O", 0.4296, 0.3001, 0.8702], ["O", 0.0426, 0.5318, 0.9597], ["Hf", 0.149, 0.1682, 0.9353], ["Hf", 0.7197, 0.0091, 0.6967], ["Hf", 0.6825, 0.3049, 0.7473], ["O", 0.1872, 0.3443, 0.6681], ["O", 0.7304, 0.7953, 0.7508], ["O", 0.6739, 0.8625, 0.8592], ["O", 0.8287, 0.6619, 0.9599], ["O", 0.7327, 0.5649, 0.8976], ["O", 0.2687, 0.3324, 0.9066], ["Ti", 0.814, 0.005, 0.9335], ["Ti", 0.8664, 0.2824, 0.8065], ["Hf", 0.9011, 0.3564, 0.7], ["O", 0.8454, 0.1856, 0.6693], ["O", 0.5166, 0.2804, 0.7747], ["O", 0.9813, 0.0288, 0.9593], ["Ti", 0.0427, 0.8631, 0.8159], ["O", 0.364, 0.9511, 0.7886], ["Hf", 0.3293, 0.0045, 0.9289], ["O", 0.527, 0.3121, 0.7209], ["O", 0.6727, 0.0086, 0.9112], ["O", 0.6293, 0.3325, 0.6652], ["O", 0.7025, 0.2147, 0.7866], ["O", 0.4301, 0.6939, 0.7872], ["O", 0.7903, 0.472, 0.7122], ["O", 0.3516, 0.7564, 0.8483], ["O", 0.6956, 0.8381, 0.9576], ["Ti", 0.0854, 0.1719, 0.6985], ["O", 0.0515, 0.3233, 0.7163], ["O", 0.7971, 0.1335, 0.9606], ["O", 0.1229, 0.0378, 0.7199], ["Ti", 0.1635, 0.662, 0.936], ["O", 0.2935, 0.8892, 0.71], ["O", 0.0068, 0.0646, 0.8577], ["O", 0.9562, 0.7543, 0.7209], ["O", 0.5077, 0.9559, 0.6703], ["O", 0.548, 0.0529, 0.8578], ["Ti", 0.8715, 0.4993, 0.8915], ["O", 0.0172, 0.6394, 0.9088], ["Hf", 0.2128, 0.5515, 0.8614], ["Ti", 0.4143, 0.3512, 0.7498], ["Ti", 0.6207, 0.4486, 0.6904], ["Hf", 0.9534, 0.6128, 0.7534], ["O", 0.2055, 0.3449, 0.9605], ["O", 0.0156, 0.2815, 0.7861], ["O", 0.7964, 0.623, 0.6679], ["O", 0.6897, 0.3378, 0.9603], ["Ti", 0.8497, 0.8996, 0.8662], ["Ti", 0.9592, 0.6471, 0.6879], ["O", 0.5429, 0.8494, 0.7208], ["O", 0.3396, 0.6579, 0.6693], ["O", 0.8961, 0.7945, 0.8421], ["O", 0.5175, 0.5367, 0.9585], ["Hf", 0.3482, 0.5108, 0.9328], ["O", 0.7553, 0.4978, 0.7697], ["O", 0.0506, 0.5824, 0.7142], ["O", 0.3143, 0.5827, 0.7258], ["O", 0.9983, 0.4698, 0.8672], ["O", 0.1243, 0.7644, 0.8236], ["O", 0.2519, 0.3831, 0.7689], ["O", 0.2332, 0.5731, 0.9063], ["O", 0.4848, 0.4817, 0.6667], ["Hf", 0.9333, 0.9078, 0.7467], ["O", 0.3232, 0.6535, 0.9582], ["O", 0.7007, 0.3796, 0.8595], ["O", 0.8267, 0.8616, 0.9078], ["O", 0.1022, 0.8052, 0.6665], ["O", 0.9843, 0.7873, 0.7772], ["Hf", 0.2104, 0.21, 0.8665], ["O", 0.2799, 0.3077, 0.7147], ["Ti", 0.2007, 0.9689, 0.6923], ["Hf", 0.1247, 0.454, 0.7531], ["Hf", 0.7023, 0.6763, 0.9332], ["O", 0.8266, 0.322, 0.906], ["O", 0.4906, 0.038, 0.959], ["Hf", 0.673, 0.4053, 0.8107], ["O", 0.9104, 0.3975, 0.7506], ["O", 0.2604, 0.3023, 0.8221], ["O", 0.6211, 0.5366, 0.8282], ["O", 0.7183, 0.1869, 0.717], ["O", 0.2712, 0.1719, 0.7683], ["O", 0.2056, 0.0696, 0.9026], ["O", 0.9963, 0.0227, 0.7845], ["Hf", 0.6692, 0.1851, 0.9365], ["Ti", 0.9408, 0.2721, 0.8785], ["O", 0.3961, 0.5355, 0.8499], ["Ti", 0.3404, 0.4749, 0.694], ["Ti", 0.3947, 0.8114, 0.6957], ["O", 0.7078, 0.8766, 0.6669], ["O", 0.3123, 0.1022, 0.6677], ["O", 0.2101, 0.5297, 0.8146]]}, "structure_after_r2scan": {"lattice_angstrom": [[9.567, 5.524, 0.0], [-9.567, 5.524, 0.0], [0.0, 0.0, 44.767]], "sites_fractional": [["Ga", 0.9949, 0.4956, 0.6246], ["Ga", 0.1581, 0.8272, 0.6257], ["Ga", 0.0013, 0.0043, 0.6269], ["Ga", 0.169, 0.3315, 0.627], ["Ga", 0.3346, 0.6634, 0.6274], ["Ga", 0.3317, 0.1587, 0.6277], ["Ga", 0.4957, 0.494, 0.6248], ["Ga", 0.6701, 0.8346, 0.6278], ["Ga", 0.5, 0.9926, 0.6286], ["Ga", 0.6627, 0.3302, 0.6251], ["Ga", 0.8252, 0.6603, 0.627], ["Ga", 0.8356, 0.167, 0.6276], ["N", 0.166, 0.6638, 0.6131], ["N", 0.332, 0.9912, 0.6133], ["N", 0.1707, 0.1664, 0.6121], ["N", 0.3314, 0.4986, 0.6119], ["N", 0.5006, 0.8294, 0.6127], ["N", 0.4937, 0.3256, 0.6116], ["N", 0.6631, 0.6647, 0.6127], ["N", 0.8356, 0.0025, 0.6122], ["N", 0.6647, 0.1618, 0.6137], ["N", 0.8289, 0.4974, 0.611], ["N", 0.9928, 0.8313, 0.613], ["N", 0.0014, 0.3314, 0.6126], ["Ga", 0.1674, 0.6666, 0.5689], ["Ga", 0.3339, 0.9992, 0.5692], ["Ga", 0.1677, 0.167, 0.5689], ["Ga", 0.3327, 0.4999, 0.5686], ["Ga", 0.5003, 0.8329, 0.5693], ["Ga", 0.4985, 0.3318, 0.5684], ["Ga", 0.6666, 0.6672, 0.569], ["Ga", 0.8338, 0.0005, 0.569], ["Ga", 0.6663, 0.1654, 0.5694], ["Ga", 0.8325, 0.5001, 0.5681], ["Ga", 0.9984, 0.8333, 0.569], ["Ga", 0.0003, 0.3324, 0.5689], ["N", 0.0, 0.5, 0.5544], ["N", 0.1667, 0.8333, 0.5544], ["N", 0.0, 0.0, 0.5544], ["N", 0.1667, 0.3333, 0.5544], ["N", 0.3333, 0.6667, 0.5544], ["N", 0.3333, 0.1667, 0.5544], ["N", 0.5, 0.5, 0.5544], ["N", 0.6667, 0.8333, 0.5544], ["N", 0.5, 0.0, 0.5544], ["N", 0.6667, 0.3333, 0.5544], ["N", 0.8333, 0.6667, 0.5544], ["N", 0.8333, 0.1667, 0.5544], ["Ga", 0.0, 0.5, 0.5107], ["Ga", 0.1667, 0.8333, 0.5107], ["Ga", 0.0, 0.0, 0.5107], ["Ga", 0.1667, 0.3333, 0.5107], ["Ga", 0.3333, 0.6667, 0.5107], ["Ga", 0.3333, 0.1667, 0.5107], ["Ga", 0.5, 0.5, 0.5107], ["Ga", 0.6667, 0.8333, 0.5107], ["Ga", 0.5, 0.0, 0.5107], ["Ga", 0.6667, 0.3333, 0.5107], ["Ga", 0.8333, 0.6667, 0.5107], ["Ga", 0.8333, 0.1667, 0.5107], ["N", 0.1667, 0.6667, 0.4964], ["N", 0.3333, 1.0, 0.4964], ["N", 0.1667, 0.1667, 0.4964], ["N", 0.3333, 0.5, 0.4964], ["N", 0.5, 0.8333, 0.4964], ["N", 0.5, 0.3333, 0.4964], ["N", 0.6667, 0.6667, 0.4964], ["N", 0.8333, 1.0, 0.4964], ["N", 0.6667, 0.1667, 0.4964], ["N", 0.8333, 0.5, 0.4964], ["N", 0.0, 0.8333, 0.4964], ["N", 1.0, 0.3333, 0.4964], ["Ga", 0.1667, 0.6667, 0.4527], ["Ga", 0.3333, 1.0, 0.4527], ["Ga", 0.1667, 0.1667, 0.4527], ["Ga", 0.3333, 0.5, 0.4527], ["Ga", 0.5, 0.8333, 0.4527], ["Ga", 0.5, 0.3333, 0.4527], ["Ga", 0.6667, 0.6667, 0.4527], ["Ga", 0.8333, 1.0, 0.4527], ["Ga", 0.6667, 0.1667, 0.4527], ["Ga", 0.8333, 0.5, 0.4527], ["Ga", 0.0, 0.8333, 0.4527], ["Ga", 1.0, 0.3333, 0.4527], ["N", 0.0, 0.5, 0.4384], ["N", 0.1667, 0.8333, 0.4384], ["N", 0.0, 0.0, 0.4384], ["N", 0.1667, 0.3333, 0.4384], ["N", 0.3333, 0.6667, 0.4384], ["N", 0.3333, 0.1667, 0.4384], ["N", 0.5, 0.5, 0.4384], ["N", 0.6667, 0.8333, 0.4384], ["N", 0.5, 0.0, 0.4384], ["N", 0.6667, 0.3333, 0.4384], ["N", 0.8333, 0.6667, 0.4384], ["N", 0.8333, 0.1667, 0.4384], ["Ga", 0.0, 0.5, 0.3947], ["Ga", 0.1667, 0.8333, 0.3947], ["Ga", 0.0, 0.0, 0.3947], ["Ga", 0.1667, 0.3333, 0.3947], ["Ga", 0.3333, 0.6667, 0.3947], ["Ga", 0.3333, 0.1667, 0.3947], ["Ga", 0.5, 0.5, 0.3947], ["Ga", 0.6667, 0.8333, 0.3947], ["Ga", 0.5, 0.0, 0.3947], ["Ga", 0.6667, 0.3333, 0.3947], ["Ga", 0.8333, 0.6667, 0.3947], ["Ga", 0.8333, 0.1667, 0.3947], ["N", 0.1667, 0.6667, 0.3804], ["N", 0.3333, 1.0, 0.3804], ["N", 0.1667, 0.1667, 0.3804], ["N", 0.3333, 0.5, 0.3804], ["N", 0.5, 0.8333, 0.3804], ["N", 0.5, 0.3333, 0.3804], ["N", 0.6667, 0.6667, 0.3804], ["N", 0.8333, 1.0, 0.3804], ["N", 0.6667, 0.1667, 0.3804], ["N", 0.8333, 0.5, 0.3804], ["N", 0.0, 0.8333, 0.3804], ["N", 1.0, 0.3333, 0.3804], ["H", 0.3333, 1.0, 0.3576], ["H", 0.1667, 0.1667, 0.3576], ["H", 0.3333, 0.5, 0.3576], ["H", 0.5, 0.8333, 0.3576], ["H", 0.6667, 0.6667, 0.3576], ["H", 0.6667, 0.1667, 0.3576], ["H", 0.8333, 0.5, 0.3576], ["H", 0.0, 0.8333, 0.3576], ["H", 1.0, 0.3333, 0.3576], ["Ga", 0.0033, 0.5042, 0.0], ["Ga", 0.1702, 0.8357, 0.9987], ["Ga", 0.9979, 0.0033, 0.0003], ["Ga", 0.1719, 0.3385, 0.0015], ["Ga", 0.3345, 0.6692, 0.9998], ["Ga", 0.3306, 0.166, 1.0], ["Ga", 0.5045, 0.506, 0.9998], ["Ga", 0.6702, 0.8355, 0.9993], ["Ga", 0.5002, 0.0064, 0.9995], ["Ga", 0.6707, 0.3389, 0.0005], ["Ga", 0.8364, 0.6681, 0.0002], ["Ga", 0.8318, 0.1663, 0.0016], ["N", 0.1698, 0.6712, 0.0146], ["N", 0.3329, 0.0014, 0.0144], ["N", 0.1662, 0.1686, 0.0149], ["N", 0.3379, 0.5055, 0.0149], ["N", 0.5028, 0.8383, 0.0125], ["N", 0.4993, 0.3352, 0.0131], ["N", 0.67, 0.6704, 0.0148], ["N", 0.8324, 0.0007, 0.0153], ["N", 0.6667, 0.1693, 0.0151], ["N", 0.8382, 0.5036, 0.0149], ["N", 0.0046, 0.8383, 0.013], ["N", 0.0013, 0.3351, 0.0135], ["Ga", 0.1673, 0.6677, 0.0579], ["Ga", 0.3331, 0.9998, 0.0578], ["Ga", 0.1666, 0.1666, 0.0581], ["Ga", 0.3345, 0.5012, 0.0581], ["Ga", 0.5007, 0.8343, 0.0571], ["Ga", 0.4997, 0.3336, 0.0574], ["Ga", 0.6671, 0.6673, 0.0579], ["Ga", 0.833, 0.9996, 0.0583], ["Ga", 0.6662, 0.1667, 0.0581], ["Ga", 0.8342, 0.5006, 0.0581], ["Ga", 0.0011, 0.8341, 0.0573], ["Ga", 0.0001, 0.3338, 0.0577], ["N", 0.0, 0.5, 0.0723], ["N", 0.1667, 0.8333, 0.0723], ["N", 0.0, 0.0, 0.0723], ["N", 0.1667, 0.3333, 0.0723], ["N", 0.3333, 0.6667, 0.0723], ["N", 0.3333, 0.1667, 0.0723], ["N", 0.5, 0.5, 0.0723], ["N", 0.6667, 0.8333, 0.0723], ["N", 0.5, 0.0, 0.0723], ["N", 0.6667, 0.3333, 0.0723], ["N", 0.8333, 0.6667, 0.0723], ["N", 0.8333, 0.1667, 0.0723], ["Ga", 0.0, 0.5, 0.116], ["Ga", 0.1667, 0.8333, 0.116], ["Ga", 0.0, 0.0, 0.116], ["Ga", 0.1667, 0.3333, 0.116], ["Ga", 0.3333, 0.6667, 0.116], ["Ga", 0.3333, 0.1667, 0.116], ["Ga", 0.5, 0.5, 0.116], ["Ga", 0.6667, 0.8333, 0.116], ["Ga", 0.5, 0.0, 0.116], ["Ga", 0.6667, 0.3333, 0.116], ["Ga", 0.8333, 0.6667, 0.116], ["Ga", 0.8333, 0.1667, 0.116], ["N", 0.1667, 0.6667, 0.1303], ["N", 0.3333, 1.0, 0.1303], ["N", 0.1667, 0.1667, 0.1303], ["N", 0.3333, 0.5, 0.1303], ["N", 0.5, 0.8333, 0.1303], ["N", 0.5, 0.3333, 0.1303], ["N", 0.6667, 0.6667, 0.1303], ["N", 0.8333, 1.0, 0.1303], ["N", 0.6667, 0.1667, 0.1303], ["N", 0.8333, 0.5, 0.1303], ["N", 0.0, 0.8333, 0.1303], ["N", 1.0, 0.3333, 0.1303], ["Ga", 0.1667, 0.6667, 0.174], ["Ga", 0.3333, 1.0, 0.174], ["Ga", 0.1667, 0.1667, 0.174], ["Ga", 0.3333, 0.5, 0.174], ["Ga", 0.5, 0.8333, 0.174], ["Ga", 0.5, 0.3333, 0.174], ["Ga", 0.6667, 0.6667, 0.174], ["Ga", 0.8333, 1.0, 0.174], ["Ga", 0.6667, 0.1667, 0.174], ["Ga", 0.8333, 0.5, 0.174], ["Ga", 0.0, 0.8333, 0.174], ["Ga", 1.0, 0.3333, 0.174], ["N", 0.0, 0.5, 0.1883], ["N", 0.1667, 0.8333, 0.1883], ["N", 0.0, 0.0, 0.1883], ["N", 0.1667, 0.3333, 0.1883], ["N", 0.3333, 0.6667, 0.1883], ["N", 0.3333, 0.1667, 0.1883], ["N", 0.5, 0.5, 0.1883], ["N", 0.6667, 0.8333, 0.1883], ["N", 0.5, 0.0, 0.1883], ["N", 0.6667, 0.3333, 0.1883], ["N", 0.8333, 0.6667, 0.1883], ["N", 0.8333, 0.1667, 0.1883], ["Ga", 0.0, 0.5, 0.2321], ["Ga", 0.1667, 0.8333, 0.2321], ["Ga", 0.0, 0.0, 0.2321], ["Ga", 0.1667, 0.3333, 0.2321], ["Ga", 0.3333, 0.6667, 0.2321], ["Ga", 0.3333, 0.1667, 0.2321], ["Ga", 0.5, 0.5, 0.2321], ["Ga", 0.6667, 0.8333, 0.2321], ["Ga", 0.5, 0.0, 0.2321], ["Ga", 0.6667, 0.3333, 0.2321], ["Ga", 0.8333, 0.6667, 0.2321], ["Ga", 0.8333, 0.1667, 0.2321], ["N", 0.1667, 0.6667, 0.2464], ["N", 0.3333, 1.0, 0.2464], ["N", 0.1667, 0.1667, 0.2464], ["N", 0.3333, 0.5, 0.2464], ["N", 0.5, 0.8333, 0.2464], ["N", 0.5, 0.3333, 0.2464], ["N", 0.6667, 0.6667, 0.2464], ["N", 0.8333, 1.0, 0.2464], ["N", 0.6667, 0.1667, 0.2464], ["N", 0.8333, 0.5, 0.2464], ["N", 0.0, 0.8333, 0.2464], ["N", 1.0, 0.3333, 0.2464], ["H", 0.3333, 1.0, 0.2691], ["H", 0.1667, 0.1667, 0.2691], ["H", 0.3333, 0.5, 0.2691], ["H", 0.5, 0.8333, 0.2691], ["H", 0.6667, 0.6667, 0.2691], ["H", 0.6667, 0.1667, 0.2691], ["H", 0.8333, 0.5, 0.2691], ["H", 0.0, 0.8333, 0.2691], ["H", 1.0, 0.3333, 0.2691], ["O", 0.9684, 0.1643, 0.9112], ["O", 0.5109, 0.1676, 0.908], ["O", 0.9009, 0.0403, 0.7177], ["Ti", 0.138, 0.2103, 0.7903], ["Hf", 0.5208, 0.893, 0.8777], ["Ti", 0.3819, 0.5058, 0.8101], ["O", 0.1462, 0.6367, 0.7708], ["O", 0.4919, 0.2113, 0.8259], ["Ti", 0.3609, 0.1033, 0.7972], ["O", 0.9625, 0.4908, 0.6648], ["O", 0.2022, 0.0296, 0.8223], ["O", 0.5208, 0.6116, 0.9043], ["Hf", 0.5337, 0.6785, 0.7483], ["Hf", 0.2976, 0.75, 0.8034], ["O", 0.8736, 0.4528, 0.814], ["O", 0.1225, 0.3415, 0.8649], ["O", 0.523, 0.5411, 0.7166], ["Ti", 0.5455, 0.2167, 0.8666], ["O", 0.8459, 0.2084, 0.8448], ["O", 0.2874, 0.1314, 0.9594], ["O", 0.3593, 0.8677, 0.906], ["O", 0.4955, 0.4998, 0.7735], ["O", 0.0414, 0.0543, 0.6668], ["O", 0.1979, 0.8323, 0.9565], ["Hf", 0.5593, 0.5083, 0.8696], ["O", 0.4292, 0.3027, 0.8713], ["O", 0.043, 0.5315, 0.9597], ["Hf", 0.151, 0.1707, 0.9357], ["Hf", 0.7245, 0.0075, 0.697], ["Hf", 0.6841, 0.305, 0.7469], ["O", 0.1887, 0.3439, 0.6681], ["O", 0.7367, 0.7934, 0.7505], ["O", 0.679, 0.8625, 0.8599], ["O", 0.8291, 0.6648, 0.9601], ["O", 0.737, 0.5722, 0.8974], ["O", 0.2669, 0.3342, 0.9069], ["Ti", 0.8159, 0.0085, 0.9337], ["Ti", 0.8687, 0.293, 0.8069], ["Hf", 0.9025, 0.3537, 0.6999], ["O", 0.8464, 0.1836, 0.6693], ["O", 0.5148, 0.2723, 0.7741], ["O", 0.9827, 0.0335, 0.9598], ["Ti", 0.0518, 0.8434, 0.819], ["O", 0.3659, 0.9475, 0.7889], ["Hf", 0.3309, 0.007, 0.9284], ["O", 0.5314, 0.3171, 0.7208], ["O", 0.6748, 0.0122, 0.9114], ["O", 0.6346, 0.332, 0.6653], ["O", 0.7028, 0.2233, 0.788], ["O", 0.4423, 0.6919, 0.7877], ["O", 0.7945, 0.4706, 0.7118], ["O", 0.3648, 0.7604, 0.848], ["O", 0.6971, 0.8413, 0.9577], ["Ti", 0.0895, 0.1722, 0.6979], ["O", 0.0513, 0.3191, 0.7166], ["O", 0.7975, 0.1372, 0.9607], ["O", 0.1271, 0.0363, 0.7194], ["Ti", 0.1651, 0.6627, 0.9364], ["O", 0.2985, 0.8884, 0.7103], ["O", 0.0071, 0.0667, 0.8583], ["O", 0.9633, 0.7524, 0.7222], ["O", 0.5084, 0.9557, 0.67], ["O", 0.5557, 0.06, 0.8583], ["Ti", 0.8742, 0.5066, 0.891], ["O", 0.0184, 0.642, 0.9091], ["Hf", 0.2134, 0.5563, 0.8611], ["Ti", 0.4082, 0.3405, 0.7495], ["Ti", 0.625, 0.4513, 0.6897], ["Hf", 0.9578, 0.6127, 0.7548], ["O", 0.2088, 0.3475, 0.9608], ["O", 0.0215, 0.2961, 0.7875], ["O", 0.8003, 0.6235, 0.6684], ["O", 0.6907, 0.3403, 0.9605], ["Ti", 0.8547, 0.8991, 0.8668], ["Ti", 0.9619, 0.6437, 0.689], ["O", 0.5463, 0.8492, 0.7209], ["O", 0.3454, 0.6563, 0.6693], ["O", 0.9038, 0.7882, 0.8448], ["O", 0.5183, 0.5397, 0.9588], ["Hf", 0.3492, 0.5129, 0.9327], ["O", 0.7549, 0.4982, 0.7692], ["O", 0.0542, 0.5792, 0.7152], ["O", 0.3178, 0.58, 0.7259], ["O", 0.9991, 0.4732, 0.8671], ["O", 0.131, 0.7426, 0.8264], ["O", 0.2508, 0.3788, 0.7678], ["O", 0.2348, 0.5764, 0.9063], ["O", 0.4856, 0.4755, 0.6657], ["Hf", 0.9396, 0.9094, 0.7468], ["O", 0.3237, 0.6547, 0.9584], ["O", 0.6938, 0.3907, 0.8584], ["O", 0.8312, 0.8664, 0.9085], ["O", 0.1049, 0.8032, 0.667], ["O", 0.992, 0.7896, 0.7793], ["Hf", 0.2105, 0.2154, 0.8671], ["O", 0.2843, 0.3079, 0.714], ["Ti", 0.2051, 0.9669, 0.6924], ["Hf", 0.1279, 0.4556, 0.7523], ["Hf", 0.7035, 0.6793, 0.9333], ["O", 0.8229, 0.326, 0.905], ["O", 0.4925, 0.0415, 0.9588], ["Hf", 0.665, 0.4023, 0.8092], ["O", 0.9118, 0.398, 0.7512], ["O", 0.2618, 0.2982, 0.8223], ["O", 0.5885, 0.5226, 0.8253], ["O", 0.7217, 0.1846, 0.7177], ["O", 0.2697, 0.1685, 0.7692], ["O", 0.2068, 0.0725, 0.9029], ["O", 0.9954, 0.0364, 0.7817], ["Hf", 0.6706, 0.1894, 0.9363], ["Ti", 0.9408, 0.2753, 0.8785], ["O", 0.3934, 0.5314, 0.8522], ["Ti", 0.3469, 0.4779, 0.6934], ["Ti", 0.4, 0.8121, 0.6955], ["O", 0.7073, 0.8736, 0.6671], ["O", 0.3142, 0.1016, 0.6678], ["O", 0.2243, 0.5315, 0.8153]]}, "definitions": "The barrier for holes is the channel's valence edge less the insulator's, and that for electrons is the insulator's conduction edge less the channel's. By our own rule, the glass's valence edge passes over one filled level for every 20 anions, which in oxides usually puts it 0.2 to 0.7 eV under the highest, and with nitrogen can put it further. Its conduction edge passes over up to as many empty levels that are spread over fewer than ten atoms.", "run_times": ["r²SCAN and HSE06 on the channel's crystal (4 atoms): 11 s on 16 vCPUs (Intel Xeon).", "melt, quench and vibrations of the glass with PET-MAD, 6 runs (102 atoms): 2,140 to 2,190 s each on 4 vCPUs (AMD EPYC).", "r²SCAN relaxation of the glass in the DFT code, 6 runs (102 atoms): 198 to 529 s each on 16 vCPUs (AMD EPYC, Intel Xeon).", "levels of the glass in the DFT code, once with HSE06 and twice with dielectric-dependent PBE0, 6 runs (102 atoms): 435 to 1,007 s each on 16 vCPUs (AMD EPYC, Intel Xeon).", "melt and quench of the insulator on the channel with PET-MAD, 10 runs (285 atoms): 723 to 2,767 s each on 16 vCPUs (AMD EPYC, Intel Xeon).", "r²SCAN relaxation of the stack in the DFT code, 10 runs (375 atoms): 566 to 1,362 s each on 16 vCPUs (AMD EPYC, Intel Xeon)."]}